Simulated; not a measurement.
{"formula": "Rb2NaUS4", "space_group": "P2/m", "property": "magnetic ordering temperature, exchange couplings and magnons", "method": {"name": "r²SCAN+rVV10 fit to collinear orders' energies, with a classical Monte Carlo", "program": "The DFT code and UppASD 6.0.2", "known_error": "Our tests had too few crystals with such spins to give its error."}, "notes": ["The couplings are from the energies of collinear orders, with the relaxed crystal held. 16 runs were made, in cells of up to 32 atoms. The k-meshes have 12 to 24 points.", "The Curie–Weiss temperature is much rougher than an ordering temperature, and can have the wrong sign where couplings compete.", "With the same couplings, quantum spins S would have mean-field and Curie–Weiss temperatures (S + 1)/S times as large as these classical ones.", "The remaining notes are on the crystal's structure and ground state.", "A partly filled 5f shell has several states in r²SCAN, and a calculation can end in one that is up to 0.1 eV per atom above the lowest, with another gap and another ranking of the magnetic orders.", "The ground state's moments on uranium are the spins alone, without the orbital moments that spin–orbit coupling brings. The real moments on uranium, and their order, may be quite different, or they may vanish.", "r²SCAN puts the filled 5f levels of uranium too high and the empty ones too low, so the real gap may be much wider than r²SCAN's.", "With spin–orbit coupling a gap in r²SCAN+rVV10 is usually too narrow, so it needn't be nearer the real one than the gap without.", "r²SCAN+rVV10 can choose the wrong magnetic order, or give one to a crystal that really has none."], "caution": "Some of these results are doubtful; see the notes after them.", "values": {"neel_temperature_K": null}, "structure": {"cell": {"a": 7.035, "b": 4.142, "c": 7.861, "beta": 107.27}, "sites": [["Rb", "1a", 0, 0, 0], ["Rb", "1e", 0.5, 0.5, 0], ["Na", "1f", 0, 0.5, 0.5], ["U", "1g", 0.5, 0, 0.5], ["S", "2m", 0.268, 0, 0.6922], ["S", "2n", 0.2895, 0.5, 0.3102]], "relaxed_in": "r²SCAN+rVV10", "starting_structure": "a calculated one from the Alexandria database"}, "ground_state": {"method": "r²SCAN+rVV10", "program": "dft", "energy_above_hull_meV_per_atom": 16, "magnetic_order": "antiferromagnetic"}, "notes_on_the_results": {"notes": ["Because of the f moments of U, none of the figures below is given as a value.", "They are fitted to E = −Σ J e·e over pairs of unit vectors, so a positive J favours parallel spins. There are 5 couplings, out to 8.3 Å, which take in those of longer bonds. Of the couplings, 1 is too small to tell from none, and taken as none. The fit misses the energies by 0.09 meV per spin, where those energies span 4.0 meV per spin. So large a misfit could hide weak couplings that matter, so the results are rough. The spins are U 1.0 μB, by the orders' net moments. Spin–orbit coupling is left out, and the functional describes the f moments of U badly, so what follows may be far from the truth.", "The chief couplings in meV, each with the first atom's number of such neighbours and how their spins lie: U–U −1.68 (2 at 4.14 Å, opposed), +0.09 (2 at 7.04 Å, parallel), −0.13 (4 at 8.16 Å, opposed), −0.20 (2 at 8.28 Å, parallel).", "All of one atom's couplings add up to: U +3.66 meV. In such a sum each counts as positive where it favours this order. In the model, parallel spins lie 3.9 meV per spin above this order, with the structure held.", "In the model this order is stable against every small turn, so no spiral, canting or other order lies lower.", "In a classical Monte Carlo (UppASD) it orders at 4.4 K, against 14 K in mean field. In one direction its order has next to no stiffness, since its layers or chains are hardly coupled or since couplings cancel, and a lone layer or chain of such spins never quite orders. So the Monte Carlo's figure is only an estimate: the temperature at which the order spreads across the finite sample that was simulated, or across one of its layers. Whether and where the real crystal orders would depend on its anisotropy and on quantum fluctuations, which are left out. The Curie–Weiss temperature is −16 K for these classical spins.", "Magnons, by UppASD's linear spin-wave theory without anisotropy: their band is 6.9 meV wide, and long waves travel at 3.7 km/s in the fastest direction. The long waves' speed in the slowest direction couldn't be settled."]}, "run_times": {"this_property": ["r²SCAN+rVV10 single point, 16 runs (spin-polarised): from 4 s to 14 s (both of those: 16 atoms, 24 k-points) on 16 vCPUs, summing to 2.0 min.", "UppASD, classical Heisenberg Monte Carlo temperature scan with the model's ground state and spin waves (2 spins and 10 couplings per cell, supercells of some thousands of spins): 20 s on 16 vCPUs (Intel Xeon).", "Together these used 37 vCPU-minutes."]}}